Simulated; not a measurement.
{"formula": "Cu2Cr3NbS8", "space_group": "C2", "property": "phonon spectrum", "method": {"name": "harmonic phonons by finite displacements in r²SCAN", "program": "Our DFT code for the forces and phonopy 4.13 for the dynamical matrices, with our own scripts for the force constants, their interpolation and the sums", "known_error": "In our tests of r²SCAN, 11 of 136 crystals with a measured structure had an imaginary mode, and in 7 crystals whose lowest mode was at 20i to 73i cm⁻¹, VASP's lay within 9 cm⁻¹ of it. Those tests had phonopy's usual interpolation, and not this one, which hasn't been tested against measurement. It's least sure for the softest sound waves, which it can make too stiff or too soft, above all in layers, chains or molecules."}, "notes": ["The force constants are from frozen waves at 6 distinct wavevectors, on a superlattice that is at least 13 Å across.", "The electrons are smeared by 0.15 eV, which weakens any anomaly that comes from the Fermi surface.", "The zone's boundary is listed only where a wave doubles the cell.", "The k-points can move a metal's low modes far: in our tests a denser mesh raised one by half in one metal, and made a large imaginary one real in another.", "A negative frequency is an imaginary one.", "Wavevectors q are in the reciprocal axes of the conventional cell.", "The remaining notes are on the crystal's structure and ground state.", "r²SCAN can give a metal moments that are too large, or that the real one lacks, and can choose the wrong order."], "caution": "Some of these results are doubtful; see the notes after them.", "values": {"has_imaginary_modes": true, "most_imaginary_frequency_cm-1": -67, "most_imaginary_at": "q = (1/2, 1/2, 0)", "highest_frequency_cm-1": 405, "optical_frequencies_at_gamma_cm-1": [-47, 10, 69, 108, 110, 125, 127, 128, 133, 156, 159, 166, 217, 218, 224, 240, 243, 248, 249, 251, 261, 263, 280, 286, 290, 291, 295, 296, 301, 311, 311, 345, 347, 355, 368, 375, 377, 395, 405], "frequencies_at_zone_boundary_cm-1": {"q = (1/2, 1/2, 0)": [-67, 46, 67, 77, 99, 100, 103, 113, 125, 132, 155, 162, 172, 172, 176, 179, 180, 230, 238, 249, 252, 256, 260, 262, 265, 274, 280, 286, 290, 298, 307, 308, 315, 326, 349, 357, 360, 361, 367, 375, 390, 401], "q = (0, 0, 1/2)": [-63, 55, 67, 86, 95, 98, 102, 113, 127, 130, 155, 165, 172, 173, 174, 178, 180, 231, 241, 247, 256, 256, 261, 264, 266, 266, 280, 286, 290, 299, 307, 311, 313, 325, 349, 357, 361, 365, 369, 370, 391, 401], "q = (1, 0, 0)": [11, 64, 87, 88, 111, 112, 116, 126, 126, 131, 141, 166, 168, 169, 175, 176, 187, 231, 242, 245, 255, 255, 260, 265, 272, 281, 282, 283, 290, 290, 310, 310, 316, 323, 347, 352, 360, 369, 370, 378, 381, 393], "q = (1/2, 1/2, 1/2)": [32, 58, 84, 91, 110, 114, 121, 124, 126, 135, 142, 166, 167, 170, 175, 175, 187, 231, 240, 244, 256, 258, 262, 266, 271, 276, 281, 284, 288, 294, 310, 311, 315, 320, 348, 349, 360, 368, 371, 375, 384, 394], "q = (1, 0, 1/2)": [57, 63, 76, 79, 92, 122, 123, 126, 127, 141, 148, 148, 168, 171, 172, 215, 215, 234, 238, 240, 257, 259, 262, 264, 267, 277, 280, 281, 289, 303, 303, 308, 308, 315, 329, 338, 352, 369, 370, 381, 400, 401]}, "dispersion_cm-1": {"(ζ, 0, 0)": {"ζ = 0": [-47, 0, 0, 0, 10, 69, 108, 110, 125, 127, 128, 133, 156, 159, 166, 217, 218, 224, 240, 243, 248, 249, 251, 261, 263, 280, 286, 290, 291, 295, 296, 301, 311, 311, 345, 347, 355, 368, 375, 377, 395, 405], "ζ = 1/2*": [-27, 50, 54, 70, 89, 97, 108, 119, 124, 126, 135, 144, 154, 163, 178, 201, 209, 237, 239, 243, 247, 251, 255, 266, 270, 274, 283, 286, 288, 296, 302, 311, 313, 316, 344, 350, 356, 368, 373, 376, 390, 402], "ζ = 1": [11, 64, 87, 88, 111, 112, 116, 126, 126, 131, 141, 166, 168, 169, 175, 176, 187, 231, 242, 245, 255, 255, 260, 265, 272, 281, 282, 283, 290, 290, 310, 310, 316, 323, 347, 352, 360, 369, 370, 378, 381, 393]}, "(0, ζ, 0)": {"ζ = 0": [-47, 0, 0, 0, 10, 69, 108, 110, 125, 127, 128, 133, 156, 159, 166, 217, 218, 224, 240, 243, 248, 249, 251, 261, 263, 280, 286, 290, 291, 295, 296, 301, 311, 311, 345, 347, 355, 368, 375, 377, 395, 405], "ζ = 5/12*": [-64, 53, 59, 84, 86, 102, 110, 115, 121, 129, 129, 157, 158, 170, 171, 188, 209, 222, 241, 243, 250, 257, 257, 262, 266, 274, 284, 286, 287, 296, 309, 311, 315, 317, 350, 355, 359, 361, 372, 380, 386, 402], "ζ = 1/2*": [-63, 62, 69, 88, 95, 98, 113, 117, 129, 129, 134, 156, 166, 169, 173, 180, 206, 216, 243, 245, 252, 257, 258, 262, 266, 277, 282, 286, 286, 297, 310, 312, 316, 318, 351, 355, 360, 360, 371, 381, 383, 399], "ζ = 1": [11, 64, 87, 88, 111, 112, 116, 126, 126, 131, 141, 166, 168, 169, 175, 176, 187, 231, 242, 245, 255, 255, 260, 265, 272, 281, 282, 283, 290, 290, 310, 310, 316, 323, 347, 352, 360, 369, 370, 378, 381, 393]}, "(0, 0, ζ)": {"ζ = 0": [-47, 0, 0, 0, 10, 69, 108, 110, 125, 127, 128, 133, 156, 159, 166, 217, 218, 224, 240, 243, 248, 249, 251, 261, 263, 280, 286, 290, 291, 295, 296, 301, 311, 311, 345, 347, 355, 368, 375, 377, 395, 405], "ζ = 1/4*": [-52, 41, 45, 68, 77, 94, 107, 110, 120, 125, 132, 146, 162, 164, 171, 201, 211, 234, 237, 244, 248, 253, 257, 263, 266, 271, 282, 285, 290, 297, 306, 308, 310, 317, 346, 351, 356, 370, 373, 374, 392, 404], "ζ = 1/2": [-63, 55, 67, 86, 95, 98, 102, 113, 127, 130, 155, 165, 172, 173, 174, 178, 180, 231, 241, 247, 256, 256, 261, 264, 266, 266, 280, 286, 290, 299, 307, 311, 313, 325, 349, 357, 361, 365, 369, 370, 391, 401]}}, "density_of_states": {"bin_width_cm-1": 25, "percent_of_modes": [0, 1, 4, 5, 8, 7, 8, 4, 3, 7, 12, 11, 10, 3, 9, 6, 1], "percent_imaginary": 1.4}, "mean_frequency_cm-1": null, "zero_point_energy_meV_per_atom": null, "vibrational_entropy_J_per_K_mol_atoms": null, "isochoric_heat_capacity_J_per_K_mol_atoms": null}, "structure": {"cell": {"a": 11.997, "b": 7.093, "c": 6.973, "beta": 124.09}, "sites": [["Cu", "4c", 0.1265, 0, 0.8746], ["Cr", "2a", 0, 0.4903, 0], ["Cr", "4c", 0.2497, 0.7416, 0.5016], ["Nb", "2b", 0, 0.5104, 0.5], ["S", "4c", 0.004, 0.7371, 0.2479], ["S", "4c", 0.0089, 0.2551, 0.2563], ["S", "4c", 0.241, 0.4936, 0.259], ["S", "4c", 0.2469, 0.4896, 0.7336]], "relaxed_in": "r²SCAN", "starting_structure": "a calculated one from the Materials Project"}, "ground_state": {"method": "r²SCAN", "program": "our DFT code", "energy_above_hull_meV_per_atom": 0, "magnetic_order": "antiferromagnetic"}, "notes_on_the_results": {"notes": ["For the interpolation, each force constant is shared among its pair's periodic images, with weights that fall as the seventh power of their distance, and the shares are then adjusted to meet Born and Huang's conditions of rotational invariance and zero stress. That leaves the modes at the superlattice's own wavevectors as they were calculated.", "The imaginary modes weren't calculated again with more k-points, although too few can make one where the bands are steep.", "There are imaginary modes at 3 of the 6 wavevectors that were calculated. The lowest calculated mode is 67i cm⁻¹ at q = (1/2, 1/2, 0). It has 66% of its kinetic energy on Nb, 17% on S and 15% on Cu. Nb moves furthest. So in r²SCAN the crystal would distort at 0 K, but that functional can invent such a mode in a magnetic metal. In our test it gave a stable ferromagnet (hcp Co) a mode of about 250i cm⁻¹ in two codes, where PBEsol has a real one at 266 cm⁻¹.", "The sums over the modes don't count as values, since they need every mode to be real. With every imaginary mode, which is 1.4% of all, taken as a real one of the same size, the sums over the zone give a mean frequency of 233 cm⁻¹, a zero-point energy of 43.3 meV per atom, and at 298 K an entropy of 26.8 and a heat capacity of 22.1 J/(K·mol of atoms).", "It's calculated as a metal, without LO–TO splitting, so if the real crystal has a gap, the top of each band of modes may be too low.", "The forces are those of its calculated antiferromagnetic order at 0 K.", "The dispersion's lines are in the reciprocal axes of the conventional cell, and run from Γ up to the wave that doubles the primitive cell. A point with * is interpolated, which is least sure for the lowest branches, and can make a real mode imaginary, or an imaginary one real.", "The remaining notes are on the crystal's structure and ground state.", "The ground state's bands, in r²SCAN, touch or overlap only slightly, and that functional can close a real gap."]}, "run_times": {"this_property": ["Our DFT code, r²SCAN single point, 193 runs (spin-polarised): from 97 s (28 atoms, 96 k-points) to 9.7 min (56 atoms, 48 k-points) on 16 vCPUs (Intel Xeon), summing to 14 h.", "phonopy, phonon spectrum and thermal properties from given force constants (14 atoms): 2 s on 4 vCPUs (AMD EPYC).", "phonopy, phonon spectrum and thermal properties from given force constants (14 atoms): 2 s on 1 vCPU (Intel Xeon).", "phonopy, phonon density of states from given force constants (14 atoms): 1 s on 1 vCPU (Intel Xeon).", "phonopy, phonon dispersion from given force constants (14 atoms): 1 s on 1 vCPU (Intel Xeon).", "Together these used 222 vCPU-hours."]}}